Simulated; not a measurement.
{"step": "Al(CH3)3* → Al(CH3)2* + CH3*", "face": "Mo(321)", "about": "Part of a network of reactions for the thermal atomic layer deposition of Mo on itself. The slab was cut from the crystal at rev-vdW-DF2's lattice (a = 3.149 Å), and is 8.2 Å thick, with its lowest 45% of atoms held. It has narrow (110) terraces, between close-packed steps. In rev-vdW-DF2's tests of this slab with Cl, CO and an adatom, a finer k-mesh than the energies' moved an energy of adsorption by up to 0.02 eV (0.9%), a wider cell (where the site was the same) by 0.010 eV (0.5%), and more held layers by 0.007 eV (0.4%), where the percentages are of those energies' mean size.", "method": "Plane-wave PAW DFT in our DFT code. rev-vdW-DF2 made the structures and vibrations, from starts that learned potentials proposed, and r²SCAN+rVV10, optB88-vdW and RPBE are single points on those structures. optB88-vdW is close kin to rev-vdW-DF2, so their agreement shows little, and RPBE has no dispersion, so it binds large fragments too weakly. A star marks what is adsorbed. Each fragment is alone in its cell on a clean face, where a film that grows is crowded and rough. Energies are electronic, with no zero-point energy unless they say so. The slab is Mo66, with its lowest 30 atoms held, in a cell of 1.11 nm² by 25 Å, with a dipole correction. Its k-mesh is 2×2 shifted for structures and 3×3 for energies, which are extrapolated from a Gaussian smearing of 0.2 eV. Each energy had a search for lower electronic states. rev-vdW-DF2's also tested for a magnet, and the other methods have spin only where it found one. Wavenumbers are with the slab held still, so by the reduced mass the stretch of a bond to one of its atoms is too low, by up to about half where that atom is much the lighter. Reactants and products are each at their lowest found, and apart, from runs that aren't among those timed here. For a metal complex that any cycle doses, a whole silane, H2, O2, O3 and N2O, that is only among the forms in which it lands from the gas. Free molecules and solids were relaxed in rev-vdW-DF2 too, in cells and meshes of their own, and each method has one cutoff for them and the slab. Atoms count as bonded within 1.22 times the sum of their covalent radii plus 0.1 Å, and hollows of different stacking aren't told apart.", "search": "The learned potential PET-MAD began 18 scans and 40 guesses with the bonds half made, and refined the lowest, which it also tried at 24 other places. Another learned potential climbed from 32 copies of the lowest tops. DFT tried 3 of the lowest paths, and a lower one may exist. Moves between sites and conformers are taken to be faster than the step. One calculator jumped between all these structures, which is the likely cause of any warning on its trajectory's energy.", "known_errors": ["Against 15 barriers of small molecules on Ru, Rh, Ir and NiAl, derived from measurements (three are those of functionals that match molecular beams, one of them RPBE), the mean absolute error was 0.41 eV (46% of the mean size) in rev-vdW-DF2, 0.50 (55%) in r²SCAN+rVV10, 0.35 (39%) in optB88-vdW and 0.16 (18%) in RPBE. On average rev-vdW-DF2 put the 7 from the gas 0.56 eV (77%) too low, the 5 splittings on the surface 0.29 eV (31%) too low and the 3 recombinations 0.28 eV (22%) too high. In rev-vdW-DF2, 29 differences between them of over 0.2 eV (0.87 on average) were 58% off, and 86% had the right sign. So rev-vdW-DF2 missed our pass mark (0.2 eV and 25%, with differences under 50% off and 85% right in sign). RPBE met it. Trends between faces are barely tested. No measured case had a halogen, a precursor or a large ligand, or was on Mo or a silicide.", "In all 26 whole reactions that were checked against tabulated enthalpies (of metal halides, carbonyls and RuO₄), all four methods put the way from the gaseous precursor to the film too far uphill, by a mean 1.6 to 1.9 eV a molecule (47% to 57% of the mean size). Their spread doesn't show this error, and how it's shared among the steps is unknown.", "A random 162 steps were searched again on PET-MAD alone, about three times as hard and from another seed. In rev-vdW-DF2 its top was over 0.1 eV lower (about 14% of a typical barrier) in 24, and that much higher in 11. Only 10 of the lower ones were converged saddles that lead to the products, and those were at most 0.5 eV lower.", "As a test of the program alone, VASP made r²SCAN+rVV10 single points on the same structures for 1099 steps of smaller fragments without spin. Its barriers differed from our DFT code's by a mean 0.004 eV (0.6% of their mean size), and by at most 0.03."], "outcome": "In DFT a rough band between a minimum of the reactants and one of the products showed no saddle above both, so the top is the highest minimum on it.", "top_above_the_reactants_eV": {"rev-vdW-DF2": 0.01, "r²SCAN+rVV10": -0.02, "optB88-vdW": 0.04, "RPBE": 0.11, "range": "0.13 eV, of values near zero (0.06 eV without RPBE)"}, "top_above_the_free_molecule_eV": {"rev-vdW-DF2": -2.46, "r²SCAN+rVV10": -2.86, "optB88-vdW": -2.33, "RPBE": -1.18, "range": "1.68 eV, 76% of their mean size (0.53 eV without RPBE)", "signs": "agree"}, "reaction_energy_eV": {"rev-vdW-DF2": -0.74, "r²SCAN+rVV10": -0.79, "optB88-vdW": -0.7, "RPBE": -0.83, "range": "0.13 eV, 17% of their mean size (0.09 eV without RPBE)", "signs": "agree"}, "rates": {"about": "By transition-state theory, at kT/h over the highest in free energy of the top and the two sides, with no tunnelling, diffusion or count of equivalent paths. Where two fragments meet, a constant is per site, and is to be multiplied by both coverages. The adsorbate's atoms vibrate harmonically on a rigid slab, with imaginary modes and those under 50 cm⁻¹ raised to that, which understates the entropy of what is loosely bound.", "°C": [200, 300, 400], "forward": {"rev-vdW-DF2_zero_point_change_to_the_top_eV": -0.02, "rev-vdW-DF2_prefactor_over_the_top_at_300_°C_per_s": "5.6e+12", "log10_rate_constant_per_s": {"rev-vdW-DF2": [12.8, 12.8, 12.9], "r²SCAN+rVV10": [13.0, 13.1, 13.1], "optB88-vdW": [12.4, 12.6, 12.6], "RPBE": [11.7, 12.0, 12.1], "range": [1.3, 1.1, 1.0], "range_without_RPBE": [0.6, 0.5, 0.5]}}, "backward": {"rev-vdW-DF2_zero_point_change_to_the_top_eV": 0.0, "rev-vdW-DF2_prefactor_over_the_top_at_300_°C_per_s": "1.4e+12", "log10_rate_constant_per_s": {"rev-vdW-DF2": [4.1, 5.5, 6.6], "r²SCAN+rVV10": [3.9, 5.4, 6.5], "optB88-vdW": [4.2, 5.6, 6.6], "RPBE": [2.2, 4.0, 5.2], "range": [2.0, 1.6, 1.4], "range_without_RPBE": [0.3, 0.2, 0.1]}}, "from_the_gas": {"about": "Of an ideal gas that is trapped at every collision, and then either leaves or takes this step, on 15 sites a nm².", "collisions_per_site_and_s_at_10_Pa": [9500.0, 8600.0, 8000.0], "log10_chance_per_collision": {"rev-vdW-DF2": [0.0, 0.0, 0.0], "r²SCAN+rVV10": [0.0, 0.0, 0.0], "optB88-vdW": [0.0, 0.0, 0.0], "RPBE": [0.0, 0.0, 0.0], "range": [0.0, 0.0, 0.0], "range_without_RPBE": [0.0, 0.0, 0.0]}}}, "in_rev-vdW-DF2": {"apart": {"Al(CH3)3*": "Al to 4 Mo; C to 1 Mo (×2)", "Al(CH3)2*": "Al to 6 Mo; C to 1 Mo", "CH3*": "C to 2 Mo"}, "along_the_path": {"before": {"eV_against_the_top_on_the_structures_mesh": 0.0, "parting_Al1–C2_Å": 2.3, "bonded": "Al to 5 Mo; C to 1 Mo (×2); H to 1 Mo"}, "top": {"eV_against_the_top_on_the_structures_mesh": 0.0, "parting_Al1–C2_Å": 2.3, "bonded": "Al to 5 Mo; C to 1 Mo (×2); H to 1 Mo"}, "after": {"eV_against_the_top_on_the_structures_mesh": -0.61, "parting_Al1–C2_Å": 3.77, "bonded": "Al to 5 Mo; C to 2 Mo; C to 1 Mo"}}, "at_the_top": {"bonds_to_the_slab_Å": {"Al1–Mo(s)": [2.67, 2.73, 2.81, 2.98, 3.25], "C2–Mo(s)": [2.26], "C6–Mo(s)": [2.4], "H7–Mo(s)": [2.12]}, "own_bonds_Å": {"Al1–C2": 2.3, "Al1–C6": 2.14, "Al1–C10": 2.01}, "bader_charge_e": -0.2, "bader_charges_e": {"Al1": 1.83, "C2": -0.6, "C6": -0.68, "C10": -0.72}, "work_function_eV": {"clean": 4.45, "with_it": 4.01}, "d_band_centre_of_the_bonded_atoms_when_clean_eV": -0.19, "largest_move_of_a_slab_atom_Å": 0.19, "wavenumbers_cm-1": "77 95 106 118 160 162 184 189 207 228 285 295 370 425 530 561 567 571 615 626 663 1168 1210 1224 1295 1320 1341 1382 1386 1396 2579 2653 2821 2916 2926 2930 2944 2995 2997", "structure_Å": "Al1 0.00 0.00 1.13; C2 0.01 -2.04 2.20; H3 0.99 -2.53 2.34; H4 -0.08 -1.32 3.03; H5 -0.80 -2.78 2.42; C6 -1.78 0.61 2.15; H7 -2.88 0.74 1.90; H8 -1.49 1.65 2.34; H9 -1.79 0.05 3.10; C10 1.57 0.78 2.10; H11 2.51 1.13 1.59; H12 1.23 1.67 2.66; H13 1.95 0.03 2.81; Mo(s) -0.71 0.35 -1.48; Mo(s) 1.30 -1.52 -1.43; Mo(s) 2.23 0.88 -0.65; Mo(s) -0.68 -2.36 0.07; Mo(s) -2.59 -0.39 0.12"}}, "run_times": ["a search for a fragment's poses with the learned potential PET-MAD (79 atoms): 690 s on 16 vCPUs (AMD EPYC).", "a search for a step's saddles with the learned potential PET-MAD (79 atoms): 832 s on 16 vCPUs (Intel Xeon).", "rev-vdW-DF2 search for a saddle and its ends in our DFT code, with the learned potential PET-MAD choosing the steps, 2 runs (79 atoms): 495 to 5,436 s each on 16 vCPUs (Intel Xeon).", "rev-vdW-DF2 relaxation of a slab in our DFT code (66 atoms): 29 s on 16 vCPUs (AMD EPYC).", "rev-vdW-DF2 single point on a slab in our DFT code, with a search for lower electronic states, 3 runs (66 to 79 atoms): 16 to 300 s each on 16 vCPUs (AMD EPYC).", "r²SCAN+rVV10 single point on a slab in our DFT code, with a search for lower electronic states, 2 runs (66 to 79 atoms): 117 to 156 s each on 16 vCPUs (AMD EPYC).", "optB88-vdW single point on a slab in our DFT code, with a search for lower electronic states, 2 runs (66 to 79 atoms): 36 to 62 s each on 16 vCPUs (AMD EPYC).", "RPBE single point on a slab in our DFT code, with a search for lower electronic states, 2 runs (66 to 79 atoms): 34 to 55 s each on 16 vCPUs (AMD EPYC).", "searches for saddles and their ends with a learned potential, and not DFT (79 atoms): 34 s on one shared H100.", "rev-vdW-DF2 force constants of an adsorbate by finite differences in our DFT code, 3 runs (79 atoms): 353 to 564 s each on 16 vCPUs (AMD EPYC, Intel Xeon)."]}